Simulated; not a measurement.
{"formula": "AcCrO4Br", "space_group": "C2/m", "property": "spin–orbit splittings at the band edges", "method": {"name": "r²SCAN with spin–orbit coupling", "program": "dft", "known_error": "In our tests on 11 semiconductors with no atom heavier than tellurium, r²SCAN's split-off energies were typically 5% under the measured ones (in Carrier and Wei, arXiv:cond-mat/0403409), while its gaps are usually too narrow, and its spin splittings have had only one test against measurement (Sakano et al., arXiv:1205.3005)."}, "notes": ["The bands, and so the gap, were made self-consistent with spin–orbit coupling, with no atom moved.", "The crystal has an inversion, which with time reversal keeps every level twofold, so no band's spins are split.", "Coordinates of k are in the reciprocal axes of the conventional cell.", "The remaining notes are on the crystal's structure and ground state.", "The gap in r²SCAN is typically 20 to 30% too narrow, by our tests."], "structure": {"cell": {"a": 10.743, "b": 7.556, "c": 7.072, "beta": 103.22}, "sites": [["Cr", "4i", 0.135, 0, 0.256], ["Ac", "4i", 0.2637, 0, 0.8557], ["Br", "4i", 0.471, 0, 0.2458], ["O", "4i", 0.0178, 0, 0.7632], ["O", "4i", 0.2076, 0, 0.4838], ["O", "8j", 0.1776, 0.1724, 0.1383]], "relaxed_in": "r²SCAN", "starting_structure": "a calculated one from the Alexandria database"}, "values": {"r²SCAN_gap_without_the_coupling_eV": 1.3, "r²SCAN_gap_with_the_coupling_eV": 1.27, "valence_top_at": "near k = (0, 0.67, 0)", "conduction_bottom_at": "near k = (0.31, 0.35, −0.54)", "valence_spin_splitting_meV": 0, "valence_spin_splitting_coefficient_α_eV_Å": 0, "conduction_spin_splitting_meV": 0, "conduction_spin_splitting_coefficient_α_eV_Å": 0}, "ground_state": {"method": "r²SCAN", "program": "dft", "energy_above_hull_meV_per_atom": 0, "magnetic_order": "none"}, "notes_on_the_results": {"notes": ["Without the coupling, neither edge is a threefold level that lies clear of the other bands, so no split-off energy is given."]}, "run_times": {"this_property": ["r²SCAN+SOC single point with band energies (14 atoms, 30 k-points, with a search for the band edges over many further k-points): 5.9 min on 16 vCPUs (AMD EPYC)."]}}